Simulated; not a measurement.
{"formula": "C7H5Br2O2Re", "space_group": "P2_1/m", "property": "spin–orbit splittings at the band edges", "method": {"name": "r²SCAN with spin–orbit coupling", "program": "dft", "known_error": "In our tests on 11 semiconductors with no atom heavier than tellurium, r²SCAN's split-off energies were typically 5% under the measured ones (in Carrier and Wei, arXiv:cond-mat/0403409), while its gaps are usually too narrow, and its spin splittings have had only one test against measurement (Sakano et al., arXiv:1205.3005)."}, "notes": ["The bands, and so the gap, were made self-consistent with spin–orbit coupling, with no atom moved.", "The crystal has an inversion, which with time reversal keeps every level twofold, so no band's spins are split.", "Coordinates of k are in the reciprocal axes of the conventional cell."], "caution": "The crystal's structure or ground state is in some doubt; see the notes after the results.", "structure": {"cell": {"a": 6.211, "b": 12.187, "c": 6.371, "beta": 108.69}, "sites": [["Re", "2e", 0.0079, 0.25, 0.4667], ["H", "2e", 0.8354, 0.25, 0.8393], ["H", "4f", 0.261, 0.571, 0.4243], ["H", "4f", 0.4238, 0.6398, 0.8479], ["C", "2e", 0.77, 0.25, 0.6605], ["C", "4f", 0.2209, 0.1498, 0.6548], ["C", "4f", 0.2811, 0.6553, 0.4798], ["C", "4f", 0.3733, 0.6923, 0.7041], ["O", "4f", 0.3497, 0.0898, 0.7682], ["Br", "4f", 0.0833, 0.1113, 0.188]], "relaxed_in": "r²SCAN+rVV10", "starting_structure": "a measured one from the Crystallography Open Database"}, "values": {"r²SCAN_gap_without_the_coupling_eV": 1.83, "r²SCAN_gap_with_the_coupling_eV": 1.81, "valence_top_at": "near k = (0, 0, 0.42)", "conduction_bottom_at": "zone-boundary point k = (0.5, 0, 0)", "valence_spin_splitting_meV": 0, "valence_spin_splitting_coefficient_α_eV_Å": 0, "conduction_spin_splitting_meV": 0, "conduction_spin_splitting_coefficient_α_eV_Å": 0}, "ground_state": {"method": "r²SCAN+rVV10", "program": "dft", "energy_above_hull_meV_per_atom": 222, "magnetic_order": "none"}, "notes_on_the_results": {"notes": ["Without the coupling, neither edge is a threefold level that lies clear of the other bands, so no split-off energy is given.", "The remaining notes are on the crystal's structure and ground state.", "Its volume ends 6% smaller than in the measured structure from which it began. The calculation leaves out thermal and zero-point expansion.", "In our tests on crystals of molecules, so narrow a gap in r²SCAN+rVV10 was typically 25 to 40% narrower than HSE06's."]}, "run_times": {"this_property": ["r²SCAN single point (34 atoms, 18 k-points): 19 s on 4 vCPUs (Intel Xeon).", "r²SCAN single point (34 atoms, 105 k-points): 12 s on 16 vCPUs (AMD EPYC).", "r²SCAN single point with band energies, 3 runs (34 atoms, 18 k-points): from 9 s (bands at 39 k-points) to 12 s (bands at 82 k-points) on 16 vCPUs, summing to 30 s.", "r²SCAN+SOC single point with band energies (34 atoms, 18 k-points, with a search for the band edges over many further k-points): 20 s on 16 vCPUs (AMD EPYC).", "Together these used 18 vCPU-minutes."]}}